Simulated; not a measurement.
{"material": "ZrO2 with La on 6.25% of the cation sites, Gd on 6.25% of the cation sites and compensating vacancies on 3.12% of the O sites, stress-free", "wanted": "its permittivity, stiffness and piezoelectric constants", "series": ["ZrO2 with 2 La on cation sites, 2 X on cation sites and 2 anion vacancies, in a cell of 32 formula units, stress-free: the element X changes", "Fluorite oxides with 2 La on cation sites, 2 Gd on cation sites and 2 anion vacancies, in a cell of 32 formula units, stress-free: the host changes", "ZrO2 with n La on cation sites, n Gd on cation sites and n anion vacancies, in a cell of 32 formula units, stress-free: the number n changes", "ZrO2 with 2 X on cation sites, 2 Gd on cation sites and 2 anion vacancies, in a cell of 32 formula units, stress-free: the element X changes"], "method": "Plane-wave PAW DFT in our DFT code, at 0 K, in a neutral periodic cell of 32 formula units, Zr28La2Gd2O62, with a smooth cutoff centred at 570 eV (510 in HSE06). Structures were searched with the learned potential PET-MAD, and relaxed on the forces of r²SCAN+rVV10. The cations are in one fixed quasi-random arrangement. Vacancies and guest anions are on the lowest sites that a search of each stress-free phase found. The search for the tetragonal phase leans against forms in which Hf and Zr lose their eighth bond, so such a form can lie lower. The cell's edges are relaxed and its angles held, but for the monoclinic one. The 4f shell of Gd is held in the core. Values in r²SCAN, PBEsol, LDA and HSE06 are each relaxed again in that functional, on its own lattice. Gaps are between the last filled and the first empty level on four k-points that include Γ, after a search for lower electronic states. Optical permittivities and Born charges are by perturbation theory, on k-points that our DFT code refines. The ions' harmonic response, the stiffness and the Berry phases are by finite differences on the k-point (¼, ¼, ¼), and in HSE06 on those four points.", "definitions": "Permittivities are relative and at fixed strain, stiffnesses are at fixed field, and piezoelectric constants are the proper ones. All are those of one domain, with no part from moving walls, hopping defects or a change of phase. Axes 1, 2 and 3 are x, y and z, which lie along or near each cell's a, b and c. In the polar phase a is the long axis, and c points along the polarisation as counted from the fluorite structure. The tetragonal phase has a cell like the fluorite's, and its fourfold axis is that of its largest shift, which is usually a. d33f is along c, with the plane across it clamped. A mean is a third of the trace. The effective polar frequency is that at which one vibration with all the Born charges' strength would give the ions' part of the permittivity. The shifts are means along axis 3, for a field or a strain along it, and linearity is tested only there. Coordinations are Hoppe's effective ones.", "known_errors": ["Mean errors of r²SCAN+rVV10 against measurements at room temperature, with marks that were set beforehand: monoclinic and polar fluorites' static permittivity, 17% on 4 values (mark 25%); bulk yttria-stabilised zirconia's static permittivity, 21% on 4 values (mark 20%) and 44% on 1 change with doping, which misses; doped tetragonal and cubic films' static permittivity, 41% on 6 values (mark 25%), which misses; yttria-stabilised zirconia's optical permittivity, 9% on 1 value (mark 10%).", "For HfO2 and its alloys alone, the sizes were off by these amounts: static permittivity −31 to +145% (8 values).", "For ZrO2 and its alloys alone, the sizes were off by these amounts: static permittivity −11 to +27% (6 values); optical permittivity +9% (1 value).", "Laboratories differ by up to about half on these permittivities. Stiffnesses, piezoelectric constants, strained films and uncompensated vacancies weren't checked against measurements.", "Against denser k-meshes, in one or two doped cells, the semilocal permittivities, stiffnesses and e33 moved by 0.2% at most, and the shears' e by under 2%, but the one k-point splits tetragonal HfO2's two equal principal values by up to 6%.", "In 16 polar cells VASP, along our DFT code's patterns of shifts, differed on average by 2.9% in the ions' part of ε33, 3.7% in e33 and 0.6% in C33.", "In 3 doped hafnias, the standard deviation between two or three quasi-random arrangements was 0 to 2% in the monoclinic phase's mean static permittivity, 1 to 5% in the polar one's, 18 to 39% in the tetragonal one's and 7 to 43% in e33.", "In 5 doped zirconias, the standard deviation between two or three quasi-random arrangements was 0 to 1% in the monoclinic phase's mean static permittivity, 1 to 10% in the polar one's, 2 to 7% in the tetragonal one's and 3 to 32% in e33."], "doubts": ["Some of these results are doubtful; see the notes after them."], "phases": {"polar orthorhombic (Pca2₁)": {"mean_static_permittivity": {"r²SCAN+rVV10": 30.7, "r²SCAN": 29.2, "PBEsol": 32.3, "HSE06": 27.7}, "static_permittivity_11_22_33": {"r²SCAN+rVV10": [22.8, 28.2, 41.1], "r²SCAN": [23.0, 28.9, 35.6], "PBEsol": [24.1, 30.1, 42.7], "HSE06": [22.3, 27.8, 33.2]}, "mean_optical_permittivity": {"r²SCAN+rVV10": 4.92, "r²SCAN": 4.9, "PBEsol": 5.36, "HSE06": 4.56}, "e33_C_per_m2": {"r²SCAN+rVV10": 0.13, "r²SCAN": -0.19, "PBEsol": 0.31, "HSE06": -0.09}, "e31_C_per_m2": {"r²SCAN+rVV10": 1.47, "r²SCAN": 0.32, "PBEsol": 1.72, "HSE06": 0.18}, "e32_C_per_m2": {"r²SCAN+rVV10": -0.76, "r²SCAN": -0.78, "PBEsol": -0.55, "HSE06": -0.69}, "e15_C_per_m2": {"r²SCAN+rVV10": 0.26, "r²SCAN": 0.1, "PBEsol": 0.29, "HSE06": 0.1}, "e24_C_per_m2": {"r²SCAN+rVV10": 1.06, "r²SCAN": 0.93, "PBEsol": 1.05, "HSE06": 0.82}, "d33_pm_per_V": {"r²SCAN+rVV10": 3.0, "r²SCAN": 0.6, "PBEsol": 3.1, "HSE06": 0.8}, "d31_pm_per_V": {"r²SCAN+rVV10": 16.3, "r²SCAN": 4.0, "PBEsol": 17.9, "HSE06": 2.8}, "d32_pm_per_V": {"r²SCAN+rVV10": -9.0, "r²SCAN": -3.8, "PBEsol": -8.6, "HSE06": -3.0}, "d15_pm_per_V": {"r²SCAN+rVV10": 11.8, "r²SCAN": 3.0, "PBEsol": 13.2, "HSE06": 2.8}, "d24_pm_per_V": {"r²SCAN+rVV10": 29.7, "r²SCAN": 17.9, "PBEsol": 30.3, "HSE06": 15.0}, "d33f_pm_per_V": {"r²SCAN+rVV10": 2.39, "r²SCAN": 0.2, "PBEsol": 3.0, "HSE06": 0.39}, "C11_C22_C33_GPa": {"r²SCAN+rVV10": [306, 375, 371], "r²SCAN": [310, 369, 368], "PBEsol": [293, 364, 360], "HSE06": [311, 379, 377]}, "C23_C13_C12_GPa": {"r²SCAN+rVV10": [136, 102, 138], "r²SCAN": [132, 102, 131], "PBEsol": [133, 99, 132], "HSE06": [132, 98, 129]}, "C44_C55_C66_GPa": {"r²SCAN+rVV10": [54, 52, 72], "r²SCAN": [58, 54, 74], "PBEsol": [52, 47, 68], "HSE06": [62, 54, 75]}, "Hill_bulk_and_shear_moduli_GPa": {"r²SCAN+rVV10": [192, 70], "r²SCAN": [195, 77], "PBEsol": [184, 67], "HSE06": [195, 79]}, "gap_eV": {"r²SCAN+rVV10": 4.1, "r²SCAN": 4.11, "PBEsol": 3.62, "HSE06": 5.23}, "lattice_constants_A": {"r²SCAN+rVV10": [5.269, 5.135, 5.17], "r²SCAN": [5.287, 5.145, 5.183], "PBEsol": [5.251, 5.123, 5.157], "HSE06": [5.27, 5.13, 5.168]}, "no_value": {"LDA": "It relaxed to a structure nearer to the tetragonal phase. It ended 0.33 Å rms from the pure tetragonal phase, with 4 atoms over 0.7 Å from its sites, and 24% of the way to the antipolar phase."}, "what_explains_them_in_r²SCAN+rVV10": {"volume_per_cation_site_A3": 34.96, "density_g_per_cm3": 6.142, "by_element": {"La": {"coordination": 6.9, "bond_A": 2.416, "bader_charge_e": 2.14, "mean_born_charge_e": 4.3, "shift_against_O_pm_per_MV_per_cm": 4.55, "shift_against_O_pm_per_percent_of_strain": -0.91}, "Zr": {"coordination": 6.5, "bond_A": 2.141, "bader_charge_e": 2.68, "mean_born_charge_e": 5.32, "shift_against_O_pm_per_MV_per_cm": 5.76, "shift_against_O_pm_per_percent_of_strain": -0.03}, "Gd": {"coordination": 7.0, "bond_A": 2.33, "bader_charge_e": 2.21, "mean_born_charge_e": 4.05, "shift_against_O_pm_per_MV_per_cm": 3.46, "shift_against_O_pm_per_percent_of_strain": -0.18}, "O": {"coordination": 3.3, "bond_A": 2.155, "bader_charge_e": -1.35, "mean_born_charge_e": -2.67}}, "largest_shear_stress_that_the_held_shape_leaves_GPa": 0.5, "anions'_mean_polar_shift_A": 0.205, "vacancies'_and_guest_anions'_sites": [{"what": "anion vacancy", "bonded_sites": ["La", "Zr", "Zr"], "nearest_dopant_A": 2.1, "nearest_vacancy_A": 5.9}, {"what": "anion vacancy", "bonded_sites": ["Zr", "Zr", "Zr"], "nearest_dopant_A": 3.6, "nearest_vacancy_A": 5.9}], "effective_polar_frequency_per_cm": 258, "ions'_part_of_the_permittivity_33": {"linear": 36.2, "between fields of ±1 MV/cm": 107.5}, "with_the_ions_clamped": {"e33_C_per_m2": 0.46, "C33_GPa": 415}, "ions'_part_of_e33_C_per_m2": {"linear": -0.33, "between strains of ±0.5%": -0.29}}}, "tetragonal (P4₂/nmc)": {"mean_static_permittivity": {"r²SCAN+rVV10": 35.3, "r²SCAN": 45.1, "PBEsol": 37.2, "LDA": 32.3, "HSE06": 41.4}, "static_permittivity's_principal_values": {"r²SCAN+rVV10": [24.2, 35.7, 46.1], "r²SCAN": [24.4, 41.3, 69.7], "PBEsol": [26.4, 36.8, 48.5], "LDA": [25.3, 32.0, 39.7], "HSE06": [24.5, 39.0, 60.7]}, "mean_optical_permittivity": {"r²SCAN+rVV10": 4.99, "r²SCAN": 4.96, "PBEsol": 5.45, "LDA": 5.44, "HSE06": 4.63}, "Hill_bulk_and_shear_moduli_GPa": {"r²SCAN+rVV10": [195, 69]}, "gap_eV": {"r²SCAN+rVV10": 4.37, "r²SCAN": 4.39, "PBEsol": 3.87, "LDA": 3.89, "HSE06": 5.54}, "lattice_constants_A": {"r²SCAN+rVV10": [5.195, 5.146, 5.146], "r²SCAN": [5.219, 5.158, 5.156], "PBEsol": [5.172, 5.133, 5.133], "LDA": [5.122, 5.094, 5.092], "HSE06": [5.195, 5.142, 5.141]}, "share_of_Hf_and_Zr_with_eight_bonds_of_those_that_vacancies_allow": {"r²SCAN+rVV10": 0.81, "r²SCAN": 0.81, "PBEsol": 0.81, "LDA": 0.81, "HSE06": 0.81}, "what_explains_them_in_r²SCAN+rVV10": {"volume_per_cation_site_A3": 34.39, "density_g_per_cm3": 6.245, "by_element": {"La": {"coordination": 7.8, "bond_A": 2.438, "bader_charge_e": 2.15, "mean_born_charge_e": 4.24, "shift_against_O_pm_per_MV_per_cm": 0.85}, "Zr": {"coordination": 6.8, "bond_A": 2.158, "bader_charge_e": 2.69, "mean_born_charge_e": 5.39, "shift_against_O_pm_per_MV_per_cm": 1.27}, "Gd": {"coordination": 7.5, "bond_A": 2.359, "bader_charge_e": 2.22, "mean_born_charge_e": 4.09, "shift_against_O_pm_per_MV_per_cm": 0.91}, "O": {"coordination": 3.4, "bond_A": 2.175, "bader_charge_e": -1.36, "mean_born_charge_e": -2.7}}, "largest_shear_stress_that_the_held_shape_leaves_GPa": 0.3, "anions'_mean_tetragonal_shift_along_a_b_c_A": [0.15, 0.04, 0.06], "vacancies'_and_guest_anions'_sites": [{"what": "anion vacancy", "bonded_sites": ["Zr", "Zr", "Zr", "Zr"], "nearest_dopant_A": 4.1, "nearest_vacancy_A": 6.1}, {"what": "anion vacancy", "bonded_sites": ["Zr", "Zr", "Zr", "Zr"], "nearest_dopant_A": 4.1, "nearest_vacancy_A": 6.1}], "effective_polar_frequency_per_cm": 240, "ions'_part_of_the_permittivity_33": {"linear": 31.3, "between fields of ±1 MV/cm": 31.5}}}, "monoclinic (P2₁/c)": {"mean_static_permittivity": {"r²SCAN+rVV10": 20.7, "r²SCAN": 21.1, "PBEsol": 21.4, "LDA": 20.1, "HSE06": 20.2}, "static_permittivity's_principal_values": {"r²SCAN+rVV10": [17.6, 21.3, 23.1], "r²SCAN": [18.0, 21.8, 23.4], "PBEsol": [18.3, 21.9, 23.8], "LDA": [17.3, 20.6, 22.4], "HSE06": [17.5, 20.7, 22.4]}, "mean_optical_permittivity": {"r²SCAN+rVV10": 4.78, "r²SCAN": 4.74, "PBEsol": 5.18, "LDA": 5.18, "HSE06": 4.41}, "Hill_bulk_and_shear_moduli_GPa": {"r²SCAN+rVV10": [160, 81]}, "gap_eV": {"r²SCAN+rVV10": 4.22, "r²SCAN": 4.22, "PBEsol": 3.72, "LDA": 3.71, "HSE06": 5.33}, "lattice_constants_A": {"r²SCAN+rVV10": [5.322, 5.179, 5.263], "r²SCAN": [5.351, 5.204, 5.267], "PBEsol": [5.321, 5.183, 5.245], "LDA": [5.267, 5.137, 5.211], "HSE06": [5.344, 5.203, 5.246]}, "what_explains_them_in_r²SCAN+rVV10": {"angles_deg": [90.0, 90.0, 97.7], "volume_per_cation_site_A3": 35.94, "density_g_per_cm3": 5.975, "by_element": {"La": {"coordination": 7.0, "bond_A": 2.421, "bader_charge_e": 2.15, "mean_born_charge_e": 4.26, "shift_against_O_pm_per_MV_per_cm": 0.68}, "Zr": {"coordination": 6.5, "bond_A": 2.139, "bader_charge_e": 2.67, "mean_born_charge_e": 5.24, "shift_against_O_pm_per_MV_per_cm": 0.63}, "Gd": {"coordination": 6.1, "bond_A": 2.282, "bader_charge_e": 2.2, "mean_born_charge_e": 4.07, "shift_against_O_pm_per_MV_per_cm": 0.72}, "O": {"coordination": 3.3, "bond_A": 2.152, "bader_charge_e": -1.35, "mean_born_charge_e": -2.63}}, "largest_shear_stress_that_the_held_shape_leaves_GPa": 0.7, "vacancies'_and_guest_anions'_sites": [{"what": "anion vacancy", "bonded_sites": ["Gd", "Zr", "Zr"], "nearest_dopant_A": 2.1, "nearest_vacancy_A": 8.7}, {"what": "anion vacancy", "bonded_sites": ["Gd", "Zr", "Zr"], "nearest_dopant_A": 2.2, "nearest_vacancy_A": 8.7}], "effective_polar_frequency_per_cm": 323, "ions'_part_of_the_permittivity_33": {"linear": 16.4, "between fields of ±1 MV/cm": 16.4}}}}, "changes": {"from": "ZrO2, stress-free", "the polar phase's mean static permittivity": {"r²SCAN+rVV10": 5.7, "r²SCAN": 3.4, "PBEsol": 5.9, "HSE06": 2.9, "methods_agree_on_the_sign": "yes"}, "the polar phase's e33, in C/m²": {"r²SCAN+rVV10": 1.79, "r²SCAN": 1.29, "PBEsol": 1.87, "HSE06": 1.32, "methods_agree_on_the_sign": "yes"}, "the polar phase's d33 with its plane clamped, in pm/V": {"r²SCAN+rVV10": 6.82, "r²SCAN": 4.1, "PBEsol": 7.29, "HSE06": 3.95, "methods_agree_on_the_sign": "yes"}, "the tetragonal phase's mean static permittivity": {"r²SCAN+rVV10": -13.4, "r²SCAN": -11.7, "PBEsol": -14.3, "LDA": -7.9, "HSE06": -10.9, "methods_agree_on_the_sign": "yes"}, "the monoclinic phase's mean static permittivity": {"r²SCAN+rVV10": 0.9, "r²SCAN": 1.0, "PBEsol": 0.8, "LDA": 0.6, "HSE06": 1.0, "methods_agree_on_the_sign": "yes"}}, "r²SCAN+rVV10_structure_of_the_polar_phase": {"cell_A": [[10.538, 0.0, 0.0], [0.0, 10.269, 0.0], [0.0, 0.0, 10.339]], "fractional_positions": {"La": "0.9862 0.0062 0.9906; 0.5033 0.5031 0.4918", "Zr": "0.9934 0.9990 0.4999; 0.0134 0.7521 0.7527; 0.0156 0.7629 0.2465; 0.9866 0.4951 0.0001; 0.9819 0.4906 0.5014; 0.0105 0.2621 0.7545; 0.0187 0.2607 0.2556; 0.7597 0.9760 0.7264; 0.7651 0.9948 0.2532; 0.7363 0.7592 0.0015; 0.7595 0.7518 0.4779; 0.7655 0.4924 0.2504; 0.7408 0.2688 0.0124; 0.7493 0.2527 0.4868; 0.4823 0.9957 0.0092; 0.4906 0.9787 0.5087; 0.5111 0.7660 0.7732; 0.5136 0.7616 0.2452; 0.4855 0.4918 0.9939; 0.4875 0.2442 0.7374; 0.2621 0.9905 0.7565; 0.2654 0.9907 0.2630; 0.2322 0.7573 0.0035; 0.2290 0.7562 0.5014; 0.2620 0.4936 0.7496; 0.2637 0.4967 0.2476; 0.2377 0.2627 0.0061; 0.2365 0.2612 0.5050", "Gd": "0.7530 0.4802 0.7535; 0.5023 0.2453 0.2439", "O": "0.8595 0.8489 0.8605; 0.8892 0.8563 0.6180; 0.8739 0.8675 0.3699; 0.8763 0.8535 0.1283; 0.9342 0.5913 0.8263; 0.7915 0.5790 0.5607; 0.9167 0.6096 0.3365; 0.8186 0.5963 0.0753; 0.8711 0.3535 0.8867; 0.8899 0.3512 0.6207; 0.8705 0.3638 0.3743; 0.8881 0.3676 0.1318; 0.8658 0.1151 0.8160; 0.8197 0.0806 0.5637; 0.9267 0.1064 0.3380; 0.8203 0.1171 0.1062; 0.6148 0.9108 0.8715; 0.6317 0.8183 0.6182; 0.6198 0.8838 0.3787; 0.6342 0.8961 0.1266; 0.6685 0.6603 0.8379; 0.6644 0.6467 0.3345; 0.5649 0.6638 0.0708; 0.6055 0.3479 0.8701; 0.6295 0.3396 0.6163; 0.6347 0.3823 0.3615; 0.6374 0.4051 0.1127; 0.5887 0.0820 0.6527; 0.6668 0.1335 0.3517; 0.5840 0.1517 0.0567; 0.3678 0.8577 0.8842; 0.3865 0.8619 0.6362; 0.3665 0.8474 0.3837; 0.3836 0.8643 0.1322; 0.4400 0.5847 0.8103; 0.3164 0.6051 0.5812; 0.4237 0.5985 0.3012; 0.3204 0.5955 0.0616; 0.3568 0.3604 0.8695; 0.3774 0.3588 0.6252; 0.3547 0.3630 0.3727; 0.3806 0.3689 0.1132; 0.4080 0.1020 0.8546; 0.3367 0.1125 0.6070; 0.4172 0.0843 0.3625; 0.3353 0.1096 0.1093; 0.1234 0.8795 0.8662; 0.1387 0.8944 0.6216; 0.1147 0.8926 0.3745; 0.1431 0.8877 0.1320; 0.1812 0.6516 0.8283; 0.0581 0.6568 0.5756; 0.1737 0.6552 0.3282; 0.0674 0.6602 0.0764; 0.1139 0.3889 0.8763; 0.1318 0.3933 0.6272; 0.1119 0.3951 0.3783; 0.1356 0.4031 0.1238; 0.1528 0.1407 0.8456; 0.0743 0.1535 0.5919; 0.1745 0.1503 0.3475; 0.0893 0.1689 0.0995"}}, "notes_on_the_results": {"doubts": ["In every method the polar cell lies 30 to 31% of the way from the pure phase to the tetragonal phase, so its piezoelectric constants can be far from an undistorted one's.", "The polar phase's softest strain has a modulus of 27 GPa in r²SCAN+rVV10, 43 GPa in r²SCAN, 26 GPa in PBEsol and 45 GPa in HSE06, so the constants d that involve it are uncertain.", "The polar phase's ions don't respond linearly to fields of ±1 MV/cm in r²SCAN+rVV10, so its linear values may hold only for much smaller ones.", "The methods disagree widely on the polar phase's e33, in C/m²: from -0.19 to 0.31."]}, "run_times": ["one phase's search with PET-MAD, and its r²SCAN+rVV10 relaxations in our DFT code, 6 runs (94 atoms): 1,005 to 7,296 s each on 8 vCPUs (AMD EPYC, Intel Xeon).", "r²SCAN+rVV10 relaxations and responses to fields and strains, for 3 phases, in our DFT code (94 atoms): 2,726 s on 16 vCPUs (AMD EPYC).", "the phases relaxed again in r²SCAN, in our DFT code, with steps from PET-MAD (94 atoms): 586 s on 8 vCPUs (Intel Xeon).", "r²SCAN relaxations and responses to fields and strains, for 3 phases, in our DFT code (94 atoms): 1,535 s on 16 vCPUs (AMD EPYC).", "the phases relaxed again in PBEsol, in our DFT code, with steps from PET-MAD (94 atoms): 224 s on 8 vCPUs (Intel Xeon).", "PBEsol relaxations and responses to fields and strains, for 3 phases, in our DFT code (94 atoms): 1,109 s on 16 vCPUs (AMD EPYC).", "the phases relaxed again in LDA, in our DFT code, with steps from PET-MAD (94 atoms): 482 s on 8 vCPUs (Intel Xeon).", "LDA relaxations and responses to fields and strains, for 2 phases, in our DFT code (94 atoms): 741 s on 16 vCPUs (Intel Xeon).", "HSE06 relaxations and responses to fields and strains, for 3 phases, in our DFT code (94 atoms): 14,484 s on 16 vCPUs (AMD EPYC)."]}